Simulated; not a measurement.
{"formula": "Y12Ni6P", "space_group": "Im-3", "property": "optical response and colour of a metal", "method": {"name": "r²SCAN", "program": "dft", "known_error": "In our tests on 21 metals, its reflectance near 633 nm missed the measured one by 4 percentage points in the median, but by 19 to 28 in copper, TiN and AuAl₂, and in an earlier test by 38 in VN."}, "notes": ["The spectrum is that of independent particles, without local fields or spin–orbit coupling. The free electrons' damping isn't calculated, but taken as 0.1 eV. The transitions between bands are smeared by 0.1 eV, and their lifetimes, which would smooth peaks and dips, are left out.", "A reflectance is a flat surface's at normal incidence, and the colour is that of its mirror reflection in daylight. They and ε are means over polarisations. The film is free-standing and has that mean ε, and the sunlight is AM1.5G. The sphere is far smaller than the wavelength, and a value for a range is a mean over photon energy. The dip is the lowest clear local minimum from 390 to 750 nm, and its place is only rough.", "The lowest plasmon is taken as the first energy at which ε₁ rises through zero with an ε₂ under 2, or under 5 if that zero is sharp. The strongest peak of energy loss can lie far higher. Over 8 eV ε₁ often grazes zero, so the plasmon can be many eV wide, and another zero could have counted. Its energy hasn't been tested against measurement."], "structure": {"cell": {"a": 9.646}, "sites": [["Y", "24g", 0, 0.1874, 0.3036], ["Ni", "12e", 0.1246, 0, 0.5], ["P", "2a", 0, 0, 0]], "relaxed_in": "r²SCAN", "starting_structure": "a calculated one from the Alexandria database"}, "values": {"unscreened_plasma_energy_of_free_electrons_eV": 1.58, "lowest_plasmon_eV": 13.0, "interband_onset_eV": null, "reflectance_percent": {"450 nm": 51, "550 nm": 48, "633 nm": 48, "650 nm": 48}, "permittivity_at_633_nm": {"ε1": 3.5, "ε2": 17}, "dip_in_reflectance": {"wavelength_nm": 700, "reflectance_percent": 47}, "interband_ε2": {"0.5 eV": 37, "0.75 eV": 48, "1 eV": 35, "1.25 eV": 33, "1.5 eV": 18, "2 eV": 17, "3 eV": 14, "5 eV": 5.3}, "colour_CIELAB": {"L*": 75, "a*": 1, "b*": -3, "C*": 3}, "sunlight_absorbed_by_an_opaque_piece_percent": 46, "daylight_through_a_10_nm_film_percent": 26, "absorption_of_a_small_sphere_in_water_um2_per_um3": {"400 to 700 nm": 15, "700 to 1350 nm": 6.2}, "mean_interband_ε2_from_800_to_2500_nm": 35}, "ground_state": {"method": "r²SCAN", "program": "dft", "energy_above_hull_meV_per_atom": 82, "magnetic_order": "none"}, "notes_on_the_results": {"notes": ["The mean ε₁ first rises through zero at 0.38 eV, but with an ε₂ of 43 that is too damped to count as a plasmon. The lowest zero that is sharp, or has little loss, is the plasmon at 13.00 eV.", "Up to 8 eV, the mean ε₂ of the transitions between bands has a local peak of 48 at 0.8 eV. It is already over 1 at 0.3 eV, the lowest energy that is looked at, so no onset is given. A clear window, in which it stays under 1 just above the plasmon, is looked for only where the plasmon lies under 5 eV.", "The absorption of a small sphere of it in water has no strong, clear peak between 0.5 and 5 eV, but rises to 100 μm² per μm³ by 5 eV. The sphere's plasmon needs ε₁ near −3.5 and a small ε₂."]}, "run_times": {"this_property": ["r²SCAN single point with independent-particle optics (19 atoms, 6×6×6 k-mesh, 339 bands, k·p interpolation between the k-points): 5.5 min on 4 vCPUs (Intel Xeon)."]}}